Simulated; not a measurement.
{"formula": "In4ICl3", "space_group": "Cmmm", "property": "relaxed structure and formation energy", "method": {"name": "r²SCAN+rVV10", "program": "our DFT code"}, "notes": ["A learned potential took the relaxation's first steps, and DFT finished it. No distortion of lower symmetry was looked for, except any that an order of spins or orbitals brings, so the crystal may be unstable against one.", "The values with spin–orbit coupling rest on a further run, with no atom moved. All the others leave it out. In our tests on six compounds, our DFT code and VASP differed by 0.01 eV per atom on average in the coupling's effect on the formation energy.", "The hull is built from a list of measured and predicted phases of these elements, in the same method. Most of those were relaxed by a learned potential and then loosely by DFT, which in a few left the potential's cell as it was.", "A label such as In1 counts that element's sites, in the structure's order.", "The formation energy is relative to fcc In, solid I₂ and Cl₂ molecules.", "Our list of phases has no other structure of this formula, so none was compared."], "caution": "Some of these results are doubtful; see the notes after them.", "structure": {"cell": {"a": 8.825, "b": 12.935, "c": 4.724}, "sites": [["In", "4g", 0.2276, 0, 0], ["In", "4j", 0, 0.2398, 0.5], ["I", "2c", 0.5, 0, 0.5], ["Cl", "2d", 0, 0, 0.5], ["Cl", "4e", 0.25, 0.25, 0]], "relaxed_in": "r²SCAN+rVV10", "before_relaxation": {"source": "a calculated one from the Alexandria database", "space_group": "Cmmm", "cell": {"a": 9.291, "b": 13.219, "c": 4.676}, "sites": [["In", "4g", 0.231, 0, 0], ["In", "4j", 0, 0.2411, 0.5], ["I", "2c", 0.5, 0, 0.5], ["Cl", "2d", 0, 0, 0.5], ["Cl", "4e", 0.25, 0.25, 0]]}}, "values": {"formation_energy_eV_per_atom": -0.787, "energy_above_hull_meV_per_atom": 102, "cohesive_energy_eV_per_atom": 2.78, "band_gap_eV": 0.98, "gap_is_direct": true, "least_direct_gap_eV": 0.98, "density_g_per_cm3": 4.27, "volume_Å3_per_atom": 33.7, "magnetic_order": "none", "formation_energy_with_spin_orbit_eV_per_atom": -0.776, "band_gap_with_spin_orbit_eV": 0.93, "least_direct_gap_with_spin_orbit_eV": 0.93, "dimensions_of_bonding": 3, "is_polar": false, "nearest_neighbours_Å": {"In–Cl": 3.1, "In–I": 3.37}, "neighbours": {"In1": "4 Cl (2 at 3.10 and 2 at 3.24 Å) and 2 I at 3.37 Å [InCl₄I₂ octahedron, angles 86 to 99°]", "In2": "5 Cl (1 at 3.10 and 4 at 3.23 Å) and 1 I at 3.37 Å [InCl₅I octahedron, angles 86 to 94°]", "I": "6 In at 3.37 Å", "Cl1": "6 In at 3.10 Å", "Cl2": "6 In (4 at 3.23 and 2 at 3.24 Å)"}, "lowest_mixture_of_other_formulas": [{"formula": "In7Cl9", "space_group": "Pa-3", "share_of_atoms": 0.667, "formation_energy_eV_per_atom": -1.137, "structure_is_from": "the Materials Project"}, {"formula": "InI", "space_group": "Cmcm", "share_of_atoms": 0.25, "formation_energy_eV_per_atom": -0.522, "structure_is_from": "the Materials Project"}, {"formula": "In", "share_of_atoms": 0.083}], "energy_above_that_mixture_meV_per_atom": 102}, "notes_on_the_results": {"notes": ["Through its 2 I and 4 Cl, In1 shares edges with 12 In, and corners with 6 In (In–Cl/I–In 180°). Through its 1 I and 5 Cl, In2 shares edges with 12 In, and corners with 6 In (In–Cl/I–In 180°).", "No moments survive from a start with parallel spins.", "The band gap is direct, at Γ.", "At its size, the gap in r²SCAN+rVV10 is typically 20 to 40% too narrow, by our tests, and can be under half the real one."], "on_the_method": {"known_error": "On compounds with a large volume per atom in our tests, it missed measured formation enthalpies by 0.06 eV per atom and volumes by 1.7% on average. Its competing phases and elements may have used any of our builds. Put on one zero, their energies agreed within 0.13 meV per atom in nine of ten, but about one magnetic run in fifty ended in another state."}}, "run_times": {"relaxation_and_ground_state": ["The learned potential PET-MAD, first guess at the structure, which DFT may not use (8 atoms): 11 s on 4 vCPUs (AMD EPYC).", "Our DFT code, r²SCAN+rVV10 single point, 2 runs (8 atoms): 12 s (32 k-points, spin-polarised) and 13 s (54 k-points) on 4 vCPUs (Intel Xeon).", "Our DFT code, r²SCAN+rVV10 relaxation (8 atoms, 32 k-points, 7 steps): 35 s on 4 vCPUs (Intel Xeon).", "Our DFT code, r²SCAN+rVV10 relaxation (8 atoms, 144 k-points, 6 steps): 9 s on 16 vCPUs (AMD EPYC).", "Our DFT code, r²SCAN+rVV10 single point with band energies (8 atoms, 96 k-points, bands at 102 k-points): 8 s on 16 vCPUs (Intel Xeon).", "Our DFT code, r²SCAN+rVV10 single point with band energies (8 atoms, 96 k-points, bands at 4 k-points): 10 s on 4 vCPUs (Intel Xeon).", "Our DFT code, r²SCAN+rVV10+SOC single point with band energies (8 atoms, 54 k-points, bands at 10 k-points): 14 s on 16 vCPUs (Intel Xeon).", "Together these used 14 vCPU-minutes."]}}